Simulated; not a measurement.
{"formula": "Ta2CrCo3", "space_group": "R-3m", "property": "magnetic ordering temperature, exchange couplings and magnons", "method": {"name": "r²SCAN linear response, with a classical Monte Carlo", "program": "The DFT code and UppASD 6.0.2"}, "notes": ["The spins are turned slightly, with all the electrons free to relax, and the energy is mapped on E = −Σ J e·e over pairs of unit vectors, so a positive J favours parallel spins.", "The model leaves out anisotropy, which can hold a collinear order against a small gain.", "The Curie–Weiss temperature is much rougher than an ordering temperature, and can have the wrong sign where couplings compete.", "A coupling's neighbours are the number of such pairs that an atom of its first site has, on average.", "The values leave out spin–orbit coupling.", "The remaining notes are on the crystal's structure and ground state.", "r²SCAN puts the magnetic metals Cr, Fe and Co too low in energy beside many of their compounds, so one that has been made can seem unstable, most of all where that element is among its competing phases.", "r²SCAN can give a metal moments that are too large, or that the real one lacks, and can choose the wrong order."], "structure": {"cell": {"a": 4.814, "c": 11.769}, "sites": [["Ta", "6c", 0, 0, 0.3738], ["Cr", "3a", 0, 0, 0], ["Co", "9d", 0.5, 0, 0.5]], "relaxed_in": "r²SCAN", "starting_structure": "a calculated one from the Alexandria database"}, "values": {"curie_temperature_K": null, "mean_field_temperature_K": 621, "curie_weiss_temperature_K": 597, "model_keeps_the_order": false, "magnon_bandwidth_meV": null, "mean_spins_with_what_they_induce_μB": {"Cr": 1.02, "Co": 1.45}, "chief_couplings": [{"pair": "Cr–Co", "distance_Å": 2.4, "neighbours": 6, "J_meV": 23.7}, {"pair": "Cr–Co", "distance_Å": 4.17, "neighbours": 12, "J_meV": -0.9}, {"pair": "Cr–Co", "distance_Å": 5.38, "neighbours": 12, "J_meV": -2.7}, {"pair": "Cr–Co", "distance_Å": 6.36, "neighbours": 12, "J_meV": -1.5}, {"pair": "Cr–Co", "distance_Å": 6.36, "neighbours": 12, "J_meV": -0.5}, {"pair": "Co–Co", "distance_Å": 2.41, "neighbours": 4, "J_meV": 28.1}, {"pair": "Co–Co", "distance_Å": 4.17, "neighbours": 4, "J_meV": 1.5}, {"pair": "Co–Co", "distance_Å": 4.17, "neighbours": 4, "J_meV": 0.6}, {"pair": "Co–Co", "distance_Å": 4.81, "neighbours": 12, "J_meV": {"from": -4.8, "to": 9.0}}, {"pair": "Co–Co", "distance_Å": 5.38, "neighbours": 8, "J_meV": -2.9}, {"pair": "Cr–Cr", "distance_Å": 4.81, "neighbours": 6, "J_meV": 21.3}, {"pair": "Cr–Cr", "distance_Å": 4.81, "neighbours": 6, "J_meV": -4.7}]}, "ground_state": {"method": "r²SCAN", "program": "dft", "energy_above_hull_meV_per_atom": 80, "magnetic_order": "ferromagnetic"}, "notes_on_the_results": {"notes": ["In this calculation it is a metal. The moment on Ta (0.17 μB) counts as induced, and not as a spin. Induced moments are by Hirshfeld's partitioning.", "All of one atom's couplings add up to: Cr +179, Co +153 meV. The model fades them out between 12 and 24 Å, and each sum is of the faded ones, though the chief couplings are given whole.", "Cooling periodic samples in UppASD finds nothing that counts as another order, but minimising the model's energy in our own scripts finds a coplanar state, such as a spiral, 0.10 meV per spin below this order. That gain is 0.1% of that state's energy. In that state the Co–Co pairs at 4.81 Å that are parallel in this order have a mean cosine of +0.93, and the Cr–Cr pairs at 4.81 Å that are parallel in this order have a mean cosine of +0.93.", "In a classical Monte Carlo (UppASD) a sample that wasn't shaped for the lower state orders at 324 K, against 621 K in mean field. Since that state isn't the collinear order that was calculated, only the mean-field figure, which is nearly the same for both, is given as a value. In two directions or three the order has next to no stiffness against a slow twist, since its couplings are weak there, or cancel. The Monte Carlo's figure then rests on what little holds the order together, and on the shape of the sample that was simulated, so it isn't given as a value. Whether and where the real crystal orders would also depend on quantum fluctuations and on the anisotropy, which is left out.", "The response is on a k-mesh of 1,000 points, with a smearing of 0.1 eV.", "A metal's distant couplings converge slowly. In our test on 142 metals of up to 16 atoms, by the force theorem, a k-mesh 1.5 times as fine, with the couplings faded out by 36 Å, changed the mean-field temperature by a median 1%. It changed those stiffnesses and magnon speeds that we would give as values by a median 3%, and one in ten by over 14%, and it reversed the order's stability against small turns in 9 of the metals."]}, "run_times": {"this_property": ["r²SCAN single point (6 atoms, 6×6×6 k-mesh, spin-polarised, light settings): 9 s on 4 vCPUs (AMD EPYC).", "r²SCAN single point with exchange couplings (6 atoms, 10×10×10 k-mesh, spin-polarised): 14 min on 8 vCPUs (Intel Xeon).", "UppASD, classical Heisenberg Monte Carlo temperature scan with the model's ground state and spin waves (4 spins and 5,840 couplings per cell, supercells of some thousands of spins): 19 min on 4 vCPUs (AMD EPYC).", "Together these used 3.1 vCPU-hours."]}}